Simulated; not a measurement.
{"film": "amorphous In–Ga–Zn oxide (In:Ga:Zn = 1:1:2)", "defect": "one added H", "method": "Plane-wave PAW DFT in VASP 6.6.1, with the potentials In_d, Ga_d_GW, Zn, O and H, at 450 eV, in a periodic amorphous cell of about 72 metal atoms, made self-consistent at the one k-point (¼, ¼, ¼). Each run begins with a rough one in PBEsol, which in a charged cell gives a BRMIX warning, as it starts from neutral atoms. Every run is a single point at a structure that r²SCAN relaxed in our DFT code, in a cell that a learned potential had quenched. A defect's structure is a minimum from a search about one site. It needn't be the lowest there, nor its charge the stable one. The cell has one defect for about 100 O, and a uniform background cancels any charge. Its O are matched to the perfect film's by the least movement, which also names any vacant site, and a distance from the defect is from the nearest of that site and its H. r²SCAN and LAK are meta-GGAs, and HSE06 is a screened hybrid. A shift is a core electron's binding energy, as XPS sees it, less its element's mean in the perfect cell. An initial-state shift has no hole, and is that of the depth of r²SCAN's 1s level, for the metals too. A shift with the hole comes from the cost in total energy of taking an electron from one atom's O 1s, In 3d, Ga 2p or Zn 2p shell and out of the cell, while the valence electrons relax, without spin, and the atoms and the other core electrons are held. That cost less the 1s level's depth is set against its mean over eight O, or two atoms of that metal, drawn at random from the perfect cell, and the difference is added to the initial-state shift. A defect's cell is aligned with the perfect one on the levels of the half of the atoms that lie furthest from the defect. The atoms described are any hydroxyl's O, the nearest metal to any H on metal and, where electrons are trapped, the nearby metal or pair of metals whose spheres gain most s electrons in r²SCAN. Beside an H, those must also match the metals that hold the electrons in our DFT code. If that leaves no O or no metal, the most changed one is added, which is that within 4 Å whose 1s level the defect moves most, up or down. In, Ga and Zn count as bonded to O within 2.65, 2.35 and 2.5 Å, and to H within 2.45, 2.2 and 2.25, and H to O within 1.3.", "film's_making": "The film is modelled by 8 cubic, periodic and stoichiometric cells of 162 atoms, with no surface and no hydrogen of their own. A learned potential cooled each from a melt, at 30 K/ps from 1,900 to 700 K, at no pressure. Most compositions were cooled more slowly, but those like this one then tend to crystallise. r²SCAN relaxed the cells to zero pressure, though a cube keeps a shear stress of about 1 GPa, and aged them: it put a vacancy (neutral, and +2) or a proton at each O, or a hydride beside each metal atom, relaxed, undid that and relaxed again, and kept any form that was over 0.04 eV lower with no O–O or metal–metal bond. A wider search can still find lower ones. A sputtered or ALD film isn't made so, and its structure may differ.", "known_errors": "An initial-state shift can have the wrong sign beside a defect: in our first 450 or so defects, r²SCAN's hole added 0.4 to 1.0 eV at a hydroxyl, and took 0.3 to 1.0 eV from a metal with trapped electrons, 0.2 ± 0.1 from a hydride's metal and 0.1 ± 0.2 from an O beside a vacancy. Beside a charged defect that was alone, with no free carriers, the shifts would be roughly 0.2 eV higher for each positive charge and lower for each negative one, which can be 100% of them, and that isn't added. The few drawn atoms leave the zero of the shifts with a hole unsure by about 0.04 eV, or 8% of a shift of 0.5 eV. In five defects' cells, a cutoff of 600 eV or four k-points moved r²SCAN's shifts by at most 0.01 eV, or 2% of their mean size. Between gases, such shifts were within about 5% of those of PySCF with all electrons, though each metal had only two or three gases. No larger cell was tried, and no second code has repeated a film.", "lab_check": "Against hydroxyls' measured O 1s shifts in eight crystalline hydroxides and oxyhydroxides, r²SCAN's were 14% (0.16 eV) off on average, mostly too small, which passes our bar of 25%. LAK's and HSE06's were 12% off. In amorphous InGaZnO₄, ZnGa₂O₄ and ZnAl₂O₄, seven separations of O 1s from a metal's line, less the same in that metal's own oxide, were 92% (0.23 eV) off in r²SCAN, which misses that bar, though the sources themselves scatter by 0.1 to 0.3 eV. The shifts of metal–metal bonds in GaSe and InSe had the right sign and were 33% too small, but are too few for a test. No shift at a vacancy or a hydride was checked.", "series": "XPS shifts: added H atoms in amorphous In–Ga–Zn oxide (In:Ga:Zn = 1:1:2)", "cell": {"name": "cell 6, site 120", "atoms_with_no_defect": "In18 Ga18 Zn36 O90", "side_Å": 12.8, "film's_density_g/cm³": 5.67}, "charge": "−1", "hydrogen_is": "a hydroxyl", "atoms_within_4_Å_of_the_defect_or_described_below,_by_their_numbers_in_this_cell,_xyz_in_Å": "H 162: 0.00 0.00 0.00; O 129: 0.15 0.98 0.15; O 103: -0.51 -1.44 -0.57; Zn 66: -1.57 1.93 0.30; Zn 45: -2.37 -0.90 -0.21; Zn 69: 0.11 -1.08 -2.41; Ga 18: 0.94 1.97 -1.60; O 76: -2.23 -0.13 1.54; In 10: 2.00 1.44 1.29; O 160: -0.18 0.93 -2.69; Zn 54: -0.82 -0.75 2.66; O 146: 0.89 0.36 2.75; O 85: 2.54 1.36 -0.71; O 120: -2.68 0.89 -1.12; Zn 40: 2.93 -0.51 -1.10; Zn 51: -0.66 -3.24 -0.08; O 159: -0.24 3.29 -0.88; O 98: 2.01 -1.41 -2.50; In 8: 2.55 -2.53 0.72; Ga 28: -1.95 1.42 -2.77; O 113: -1.66 2.67 2.17", "about_this_form": ["Its H is bonded as at charge +1, and metals nearby trap the two further electrons. Except in Ga-rich films with no In, such forms nearly always lie over their site's form at +1 in HSE06, even with the Fermi level at the conduction edge.", "The film doesn't go back once this defect is undone, so its changes include a lasting rearrangement."], "atoms": [{"line": "O 1s of atom 129", "is": "a hydroxyl's O", "neighbours_(and_how_many_O_each_metal_has)": "Zn at 1.97 Å (6 O), Ga at 2.17 Å (5 O), In at 2.22 Å (5 O); H at 1.000 Å", "from_the_defect_Å": 1.0, "in_the_perfect_film": "Zn at 1.93 Å (4 O), In at 2.13 Å (6 O), Zn at 2.15 Å (5 O), In at 2.45 Å (5 O)", "moved_from_there_Å": 3.37, "initial-state_shift_in_r²SCAN_eV": -0.27, "of_which_the_change_from_the_perfect_film_eV": 0.14, "shift_with_the_hole_eV": {"r²SCAN": 0.34, "LAK": 0.45, "HSE06": 0.32}}, {"line": "In 3d of atom 8", "is": "a metal with a share of the trapped electrons", "neighbours": "O at 2.17, 2.18 and 2.28 Å; nearest metal Zn at 2.75 Å", "from_the_defect_Å": 3.66, "in_the_perfect_film": "O at 2.12, 2.13, 2.15, 2.21, 2.34 and 2.35 Å; nearest metal Zn at 2.96 Å", "moved_from_there_Å": 1.0, "s_electrons_gained_in_r²SCAN": 0.24, "initial-state_shift_in_r²SCAN_eV": 0.48, "of_which_the_change_from_the_perfect_film_eV": 0.36, "shift_with_the_hole_eV": {"r²SCAN": 0.01, "LAK": 0.0, "HSE06": 0.0}}], "other_atoms_within_4_Å": {"columns": "the atom (and its neighbours), its distance from the defect in Å, its initial-state shift in r²SCAN, and the change in that from the perfect film, in eV", "rows": ["O 103 (Zn3, was Zn4) 1.63 -0.66 -0.65", "Zn 66 (6 O, was 5 O) 2.51 -0.26 -0.24", "Zn 45 (4 O, was 5 O) 2.54 -0.37 -0.09", "Zn 69 (4 O) 2.65 -0.51 -0.37", "Ga 18 (5 O, was 4 O) 2.71 -0.12 -0.09", "O 76 (InZn3) 2.71 -0.64 -0.27", "In 10 (5 O) 2.78 0.17 0.03", "O 160 (Ga2Zn) 2.85 -0.11 -0.29", "Zn 54 (4 O) 2.88 0.18 -0.11", "O 146 (In2Zn2) 2.92 -0.11 -0.31", "O 85 (InGaZn) 2.97 -0.16 -0.20", "O 120 (GaZn3) 3.04 -0.05 0.04", "Zn 40 (3 O, was 4 O) 3.17 0.36 0.89", "Zn 51 (4 O) 3.31 -0.34 -0.16", "O 159 (InGaZn2) 3.41 -0.23 -0.67", "O 98 (GaZn2) 3.51 -0.56 -0.06", "Ga 28 (4 O) 3.67 -0.07 -0.02", "O 113 (In2Zn2) 3.82 -0.03 0.29"]}, "initial-state_shifts_in_r²SCAN_of_the_cell's_89_O_other_than_a_hydroxyl's": {"mean_change_from_the_perfect_film_of_the_9_within_4_Å_eV": -0.24, "greatest_eV": {"here": 1.39, "at_the_same_sites_in_the_perfect_film": 1.36}, "number_over_+0.8_eV": {"here": 3, "at_the_same_sites_in_the_perfect_film": 3}}, "rough_addition_to_the_shifts_beside_the_defect_if_it_were_alone,_with_no_background_or_free_carriers,_as_a_point_charge_in_the_film's_calculated_static_permittivity_eV": -0.23, "mean_seconds_for_one_hole_on_16_vCPUs,_with_the_last_two_starting_from_r²SCAN's_orbitals": {"the start in PBEsol": 224, "r²SCAN": 320, "LAK": 324, "HSE06": 2232}, "run_times": ["r²SCAN ground state, with core levels and field gradients, in VASP, 2 runs (162 to 163 atoms): 575 to 618 s each on 16 vCPUs (AMD EPYC, Intel Xeon).", "single points with a core hole in r²SCAN, then LAK, then HSE06, in VASP, 2 runs (163 atoms): 2,982 to 3,224 s each on 16 vCPUs (Intel Xeon).", "LAK ground state, with core levels and field gradients, in VASP (163 atoms): 718 s on 16 vCPUs (Intel Xeon).", "HSE06 ground state, with core levels and field gradients, in VASP (163 atoms): 2,465 s on 16 vCPUs (Intel Xeon)."]}